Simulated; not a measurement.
{"formula": "GeO2", "space_group": "Ima2", "property": "band gap under pressure", "method": {"name": "r²SCAN, from cells of slightly less and more volume with the shape and atoms relaxed, at 0 K", "program": "dft", "known_error": "In our tests of r²SCAN on nine mostly stiff crystals without moments, the gap's dE/d ln V was on average 1.0 eV from the measured one and its dE/dP 7 meV per GPa, though a soft crystal's error per GPa can be many times that."}, "notes": ["The remaining notes are on the crystal's structure and ground state.", "The gap in r²SCAN is typically 20 to 30% too narrow, by our tests."], "values": {"gap_slope_with_pressure_meV_per_GPa": 63.6, "gap_slope_with_log_volume_eV": -1.33, "least_direct_gap_slope_with_log_volume_eV": -1.67, "hydrostatic_bulk_modulus_GPa": 20.9}, "measured": ["Measured on GeO2 (amorphous): bulk modulus 23 GPa.", "Measured on GeO2 (rutile type, P42/mnm): bulk modulus 265 GPa (K' fixed at 4, high-pressure X-ray diffraction).", "Measured on GeO2 (rutile, P42/mnm): bulk modulus 258 GPa (K' assumed 7)."], "structure": {"cell": {"a": 10.893, "b": 8.327, "c": 5.086}, "sites": [["Ge", "8c", 0.105, 0.139, 0], ["O", "4a", 0, 0, 0.1136], ["O", "4b", 0.25, 0.0585, 0.0655], ["O", "8c", 0.0853, 0.1785, 0.6659]], "relaxed_in": "r²SCAN", "starting_structure": "a calculated one from the Alexandria database"}, "ground_state": {"method": "r²SCAN", "program": "dft", "energy_above_hull_meV_per_atom": 96, "band_gap_eV": 4.44, "magnetic_order": "none"}, "notes_on_the_results": {"notes": ["With 2% less and more volume (steps of 0.02 in ln V), and the shape and atoms relaxed, the pressure changes by +0.41 and −0.42 GPa, which is a bulk modulus of 20.9 GPa. Each 1% of volume changes a by −0.19%, b by 0.74% and c by 0.45%.", "The r²SCAN gap changes by +24 meV when squeezed and by −29 meV when stretched, so dE/d ln V is −1.33 eV and dE/dP is 63.6 meV per GPa.", "The least direct gap changes by +30 meV when squeezed and by −37 meV when stretched, so its dE/d ln V is −1.67 eV and its dE/dP is 80.1 meV per GPa.", "The remaining notes are on the crystal's structure and ground state.", "The crystal lies 96 meV per atom above another structure of this formula, one from the Materials Project in space group P4_2/mnm."]}, "run_times": {"this_property": ["r²SCAN relaxation in a fixed cell, 8 runs (12 atoms, 192 k-points): from 9 s (1 step) to 25 s (5 steps) on 16 vCPUs, summing to 2.1 min.", "r²SCAN single point with band energies, 3 runs (12 atoms, 45 k-points, bands at 35 k-points): 14 to 20 s each on 4 vCPUs (AMD EPYC), summing to 50 s.", "Together these used 37 vCPU-minutes."]}}